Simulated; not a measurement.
{"formula": "Na5NpO6", "space_group": "C2/m", "property": "Seebeck coefficient against doping and temperature", "of": {"carriers": "holes"}, "method": {"name": "Boltzmann equation at a constant relaxation time, on HSE06's bands with spin–orbit coupling, as our own script fitted them to its levels and r²SCAN's", "program": "The DFT code and BoltzTraP2 26.3.1", "known_error": "In our only tests with gaps over 1 eV in r²SCAN, on three oxides and TiCoSb, whose gaps reach 2.2 eV, it fell short of all 14 measured coefficients, typically by a third."}, "notes": ["BoltzTraP2 interpolated the bands from 88 k-points that symmetry leaves distinct, and misses further points near the edges by about 1 meV.", "Each mass is that of one parabolic band with as many holes and the same conductivity or Seebeck coefficient.", "The values without an axis are for grains of all orientations side by side. In so low a symmetry the axes are the conductivity's principal ones, which are found anew at each doping and temperature.", "While one sign of carrier conducts, the coefficient depends on how the relaxation time changes with energy, and not on its length. The second set of values has scattering in proportion to the density of states, which in doped crystals missed measurements by more, nearly always falling short, and sometimes had the wrong sign.", "Doping only moves the Fermi level in the static crystal's bands, which is crude at 10²¹ per cm³. Phonon drag and polarons are left out, and whether the crystal can be so doped or so heated isn't calculated.", "The remaining notes are on the crystal's structure and ground state.", "Where empty 5f levels set the gap, that in r²SCAN can be far narrower than a hybrid functional's, and we haven't tested it against measurement.", "With spin–orbit coupling a gap in r²SCAN is usually too narrow, so it needn't be nearer the real one than the gap without."], "caution": "Some of these results are doubtful; see the notes after them.", "structure": {"cell": {"a": 5.783, "b": 9.939, "c": 5.712, "beta": 110.32}, "sites": [["Na", "2a", 0, 0, 0], ["Na", "4g", 0, 0.3238, 0], ["Na", "4h", 0, 0.1667, 0.5], ["Np", "2d", 0, 0.5, 0.5], ["O", "4i", 0.2887, 0, 0.712], ["O", "8j", 0.2187, 0.3552, 0.7238]], "relaxed_in": "r²SCAN", "starting_structure": "a measured one from the Crystallography Open Database"}, "values": {"net_doping_per_cm3": [1e+18, 1e+19, 1e+20, 1e+21], "seebeck_coefficient_microvolt_per_K": {"300 K": [819, 621, 422, 222], "600 K": [853, 654, 456, 255], "900 K": [872, 673, 475, 275]}, "seebeck_coefficient_with_scattering_by_density_of_states_microvolt_per_K": {"300 K": [817, 619, 422, 234], "600 K": [878, 680, 481, 283], "900 K": [893, 695, 496, 296]}, "seebeck_coefficient_by_axis_microvolt_per_K": {"best conducting": {"300 K": [818, 619, 421, 221], "600 K": [846, 648, 449, 248], "900 K": [863, 664, 466, 265]}, "second": {"300 K": [836, 637, 438, 237], "600 K": [853, 654, 456, 254], "900 K": [864, 666, 467, 266]}, "third": {"300 K": [802, 603, 405, 205], "600 K": [864, 666, 468, 270], "900 K": [895, 697, 498, 300]}}, "conductivity_over_relaxation_time_1e18_per_ohm_m_s": {"300 K": [0.0017, 0.017, 0.17, 1.6], "600 K": [0.0011, 0.011, 0.11, 1.0], "900 K": [0.00083, 0.0083, 0.083, 0.8]}, "conductivity_over_relaxation_time_by_axis_1e18_per_ohm_m_s": {"best conducting": {"300 K": [0.0023, 0.023, 0.23, 2.1], "600 K": [0.0014, 0.014, 0.14, 1.3], "900 K": [0.001, 0.01, 0.1, 0.98]}, "second": {"300 K": [0.0017, 0.017, 0.17, 1.6], "600 K": [0.0011, 0.011, 0.11, 1.1], "900 K": [0.00083, 0.0083, 0.083, 0.8]}, "third": {"300 K": [0.0013, 0.013, 0.13, 1.2], "600 K": [0.00078, 0.0078, 0.078, 0.74], "900 K": [0.00065, 0.0065, 0.064, 0.63]}}, "fermi_level_below_the_valence_band_top_eV": {"300 K": [-0.2, -0.14, -0.08, -0.02], "600 K": [-0.44, -0.32, -0.2, -0.08], "900 K": [-0.69, -0.52, -0.34, -0.15]}, "conductivity_mass_in_electron_masses": {"300 K": [16, 16, 16, 17], "600 K": [26, 26, 26, 27], "900 K": [34, 34, 34, 35]}, "seebeck_mass_in_electron_masses": {"300 K": [12, 12, 12, 12], "600 K": [8.1, 8.1, 8.0, 7.7], "900 K": [6.2, 6.2, 6.2, 6.0]}, "highest_power_factor_over_relaxation_time_1e10_W_per_m_K2_s": {"300 K": 8.0, "600 K": 6.8, "900 K": 6.0}, "doping_at_that_power_factor_per_cm3": {"300 K": 1e+21, "600 K": 1e+21, "900 K": 1e+21}, "seebeck_coefficient_at_that_power_factor_microvolt_per_K": {"300 K": 222, "600 K": 255, "900 K": 275}, "gap_of_these_bands_eV": 2.94}, "ground_state": {"method": "r²SCAN", "program": "dft", "energy_above_hull_meV_per_atom": 0, "magnetic_order": "none"}, "notes_on_the_results": {"notes": ["The holes are so heavy that they may hop rather than move in bands, which the calculation assumes.", "The bands are r²SCAN's, corrected by a fit to HSE06's own levels at 47 k-points. Near the edges the fit misses a point that is left out of it by about 2 meV, on average.", "The bands have a gap of 2.94 eV, against a gap of 1.22 eV in r²SCAN with spin–orbit coupling. HSE06 places f bands only roughly, so these results would be unreliable if the narrow f bands of Np lay near a band edge, which this calculation doesn't tell.", "Within 0.3 eV of their top, the valence bands have maxima at Γ (one valley), at a point near k = (0.29, 0, −0.49) (2 valleys, 0.01 eV lower), at a point near k = (0.31, 0, 0.04) (2 valleys, 0.12 eV lower) and at a point near k = (0, 0.57, 0.5) (2 valleys, 0.15 eV lower). Here k is in the reciprocal axes of the conventional cell. Valleys with a barrier of under 15 meV between them count as one.", "The highest power factor is sought among the dopings of 10¹⁷ to 10²¹ per cm³ that give the coefficient the carriers' own sign, and leave the Fermi level within 0.5 eV of the gap. At 300, 600 and 900 K it is still rising at one of those limits."]}, "run_times": {"this_property": ["r²SCAN+SOC single point with band energies, 4 runs (12 atoms, 4×4×4 k-mesh): from 14 s (bands at 10 k-points) to 47 s (bands at 88 k-points) on 16 vCPUs (AMD EPYC), summing to 1.9 min.", "Gaussian-process model of a hybrid's correction to the bands, 3 runs: 1 to 2 s each on 4 vCPUs (AMD EPYC), summing to 4 s.", "HSE06+SOC single point with band energies, 2 runs (12 atoms, 3×3×3 k-mesh, light settings): 5.1 min (bands at 16 k-points) and 6.2 min (bands at 21 k-points) on 16 vCPUs (AMD EPYC).", "BoltzTraP2, band interpolation and Boltzmann transport (12 atoms, 10 bands, 88 irreducible k-points): 6 s on 4 vCPUs (AMD EPYC).", "BoltzTraP2, band interpolation and search for valleys (12 atoms, 10 bands, 88 irreducible k-points): 2 s on 4 vCPUs (AMD EPYC).", "Together these used 3.6 vCPU-hours."]}}